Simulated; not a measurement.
{"formula": "MgZr3Ru2", "space_group": "P4/mmm", "property": "relaxed structure and formation energy", "method": {"name": "r²SCAN", "program": "dft", "known_error": "On alloys and other crystals with few anions or none in our tests, it missed measured formation enthalpies by 0.05 eV per atom and volumes by 1.5% on average. Its competing phases and elements may have used any of our builds. Put on one zero, their energies agreed within 0.13 meV per atom in nine of ten, but about one magnetic run in fifty ended in another state."}, "notes": ["A learned potential took the relaxation's first steps, and DFT finished it. No distortion of lower symmetry was looked for, except any that an order of spins or orbitals brings, so the crystal may be unstable against one.", "The hull is built from a list of measured and predicted phases of these elements, in the same method. Most of those were relaxed by a learned potential and then loosely by DFT, which in a few left the potential's cell as it was.", "In our tests the cohesive energies of 22 transition metals missed by 0.4 eV per atom on average, and a compound carries its elements' errors in proportion.", "The states at the Fermi level are averaged over about 0.1 eV.", "A label such as Zr1 counts that element's sites, in the structure's order.", "The formation energy is relative to hcp Mg, ω-Zr (lower in r²SCAN than its usual form) and hcp Ru.", "Our list of phases has no other structure of this formula, so none was compared."], "structure": {"cell": {"a": 3.296, "c": 10.3}, "sites": [["Mg", "1a", 0, 0, 0], ["Zr", "1d", 0.5, 0.5, 0.5], ["Zr", "2h", 0.5, 0.5, 0.1878], ["Ru", "2g", 0, 0, 0.3414]], "relaxed_in": "r²SCAN", "before_relaxation": {"source": "a calculated one from the Alexandria database", "space_group": "P4/mmm", "cell": {"a": 3.31, "c": 10.327}, "sites": [["Mg", "1a", 0, 0, 0], ["Zr", "1d", 0.5, 0.5, 0.5], ["Zr", "2h", 0.5, 0.5, 0.1867], ["Ru", "2g", 0, 0, 0.3409]]}}, "values": {"formation_energy_eV_per_atom": -0.425, "energy_above_hull_meV_per_atom": 63, "cohesive_energy_eV_per_atom": 5.65, "band_gap_eV": 0.0, "states_at_fermi_level_per_eV_per_atom": 0.27, "unenhanced_sommerfeld_coefficient_mJ_per_K2_per_mol_of_atoms": 0.64, "density_g_per_cm3": 7.42, "volume_Å3_per_atom": 18.64, "magnetic_order": "none", "dimensions_of_bonding": 3, "is_polar": false, "nearest_neighbours_Å": {"Zr–Ru": 2.82, "Mg–Zr": 3.03}, "neighbours": {"Mg": "8 Zr at 3.03 Å and 4 Mg at 3.30 Å", "Zr1": "8 Ru at 2.85 Å and 6 Zr (2 at 3.22 and 4 at 3.30 Å)", "Zr2": "4 Ru at 2.82 Å, 4 Mg at 3.03 Å and 5 Zr (1 at 3.22 and 4 at 3.30 Å)", "Ru": "8 Zr (4 at 2.82 and 4 at 2.85 Å) and 5 Ru (1 at 3.27 and 4 at 3.30 Å)"}, "shortest_distances_of_other_pairs_Å": {"Mg–Ru": 3.52}, "lowest_mixture_of_other_formulas": [{"formula": "ZrRu", "space_group": "Pm-3m", "share_of_atoms": 0.667, "formation_energy_eV_per_atom": -0.72, "structure_is_from": "the Materials Project"}, {"formula": "MgZr", "space_group": "P4/nmm", "share_of_atoms": 0.333, "formation_energy_eV_per_atom": -0.023, "structure_is_from": "OQMD"}], "energy_above_that_mixture_meV_per_atom": 63}, "notes_on_the_results": {"notes": ["No lower state came from starting with parallel or opposed spins.", "It has no gap, as the valence and conduction bands overlap, by at least 0.50 eV."]}, "run_times": {"relaxation_and_ground_state": ["The learned potential PET-MAD, first guess at the structure, which DFT may not use (6 atoms): 9 s on 4 vCPUs (Intel Xeon).", "r²SCAN single point, 11 runs: from 6 s (6 atoms, 288 k-points, light settings) to 25 s (12 atoms, 144 k-points, spin-polarised, light settings) on 4 vCPUs (AMD EPYC), summing to 2.3 min.", "r²SCAN relaxation (6 atoms, 324 k-points, 7 steps): 14 s on 4 vCPUs (AMD EPYC).", "r²SCAN single point with band energies, 3 runs (6 atoms, 392 k-points): from 9 s (bands at 47 k-points) to 16 s (bands at 196 k-points) on 4 vCPUs (AMD EPYC), summing to 35 s.", "r²SCAN single point with band energies (6 atoms, 392 k-points, bands at 592 k-points): 10 s on 16 vCPUs (AMD EPYC).", "Together these used 16 vCPU-minutes."]}}